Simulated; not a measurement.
{"formula": "Mg4PdAg3", "space_group": "P4/mmm", "property": "Bader charges", "method": {"name": "r²SCAN, with Bader's analysis of the density", "program": "our DFT code", "known_error": "In our tests on over 100 crystals, our DFT code's and VASP's mean charges of an element differed by 0.01 e in the median, and by about 0.3 e at most, in perchlorates, where our DFT code's match a calculation with all the electrons."}, "notes": ["Sites are numbered by element in the order of the structure's list, and are given only where an element's atoms differ by 0.05 e or more.", "A Bader charge is not an oxidation state: in a salt it's usually smaller, and in an alloy it also counts how the atoms share the space.", "Our own script averages the atoms' charges, and gives any maximum of the density on a bond between two like atoms of a non-metal or metalloid to those atoms.", "Electrons between the atoms, as in an electride, count as an atom's unless the density has a maximum there."], "values": {"mean_charges_e": {"Mg": 1.56, "Pd": -1.81, "Ag": -1.48}, "charges_of_unlike_sites_e": {"Ag1": -1.54, "Ag2": -1.45}, "mean_basin_volumes_Å3": {"Mg": 6.1, "Pd": 28.1, "Ag": 29.1}}, "structure": {"cell": {"a": 3.255, "c": 13.183}, "sites": [["Mg", "2g", 0, 0, 0.114], ["Mg", "2g", 0, 0, 0.3713], ["Pd", "1c", 0.5, 0.5, 0], ["Ag", "1d", 0.5, 0.5, 0.5], ["Ag", "2h", 0.5, 0.5, 0.2424]], "relaxed_in": "r²SCAN", "starting_structure": "a calculated one from the Alexandria database"}, "ground_state": {"method": "r²SCAN", "program": "our DFT code", "energy_above_hull_meV_per_atom": 1, "magnetic_order": "none"}, "run_times": {"this_property": ["Our DFT code, r²SCAN single point with Bader charges (8 atoms, 676 k-points): 17 s on 4 vCPUs (AMD EPYC)."]}}